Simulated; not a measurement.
{"formula": "PtTi3Se6", "space_group": "R-3", "property": "electric field gradients and quadrupole couplings", "method": {"name": "r²SCAN", "program": "dft", "known_error": "In our tests on 74 crystals, 83 quadrupole couplings of various elements lay typically 10% from the measured ones, and within 25% four times in five, though small ones can be far off."}, "notes": ["The gradients are for atoms at rest. Vzz is the tensor's principal value of largest size. A coupling is the size of eQVzz/h, for the isotope's tabulated quadrupole moment Q (Stone, IAEA, INDC(NDS)-0833, 2021). A site's number counts its element's sites in the structure's order.", "Spin–orbit coupling is left out, which can move the gradients at and beside Pt. In our tests it moved some heavy elements' by next to nothing, and Bi's in Bi₂Se₃ by over half."], "caution": "Some of these results are doubtful; see the notes after them.", "structure": {"cell": {"a": 6.205, "c": 18.334}, "sites": [["Pt", "3a", 0, 0, 0], ["Ti", "3b", 0, 0, 0.5], ["Ti", "6c", 0, 0, 0.1659], ["Se", "18f", 0, 0.3397, 0.9167]], "relaxed_in": "r²SCAN", "starting_structure": "a guess, made by putting other elements into a known structure and scaling its cell"}, "values": {"sites": {"Pt": {"Vzz_1e21_V_per_m2": null}, "Ti1": {"Vzz_1e21_V_per_m2": -1.06, "asymmetry": 0.0, "Vzz_axis": "along c", "isotope": "49Ti", "quadrupole_coupling_size_MHz": 6.35, "highest_NQR_line_MHz": 1.36}, "Ti2": {"Vzz_1e21_V_per_m2": -1.84, "asymmetry": 0.0, "Vzz_axis": "along c", "isotope": "49Ti", "quadrupole_coupling_size_MHz": 11.0, "highest_NQR_line_MHz": 2.36}, "Se": {"Vzz_1e21_V_per_m2": 16.0, "asymmetry": 0.02}}}, "ground_state": {"method": "r²SCAN", "program": "dft", "energy_above_hull_meV_per_atom": 94, "magnetic_order": "none"}, "notes_on_the_results": {"notes": ["In 10²¹ V/m², Vzz comes out as −0.29 (asymmetry 0.00) at Pt. That isn't given as a value, since it's what is left of large parts that cancel, on which our codes have disagreed.", "At Se, a coarser mesh of k-points may change the gradient by up to a quarter, or by 0.04 × 10²¹ V/m² where it is small."]}, "run_times": {"this_property": ["r²SCAN single point with electric field gradients, 2 runs (10 atoms): 16 s (10×10×10 k-mesh) and 25 s (13×13×13 k-mesh) on 16 vCPUs (AMD EPYC)."]}}